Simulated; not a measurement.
{"formula": "PbSe", "space_group": "Fm-3m", "property": "the optical frequencies, with the atoms that move in each", "method": {"name": "lattice dynamics at Γ, starting from the crystal as relaxed in r²SCAN-L", "program": "VASP 6.6.1", "run_in": "r²SCAN-L", "as_run": ["VASP calculated the vibrations at Γ from displacements in r²SCAN-L, for the relaxed crystal."], "in_general": "The harmonic frequencies at the zone centre of the primitive cell are calculated in the ground state's own method and magnetic order, for a metal or an insulator. They leave out the longitudinal shift, anharmonicity and the rest of the zone, so they can't show that a crystal is stable. Against 15 or more crystals' measurements, r²SCAN's and HSE06's highest frequency was typically 2 or 3% off, more if soft. Our DFT code gives the force constants, or VASP the forces on displaced atoms, from which our own scripts take them. The scripts impose the crystal's symmetry and the acoustic sum rule, and find the modes."}, "notes": ["VASP calculated the vibrations at Γ from displacements in r²SCAN-L, for the relaxed crystal."], "structure": {"cell": {"a": 6.195}, "sites": [["Pb", "4a", 0, 0, 0], ["Se", "4b", 0.5, 0.5, 0.5]], "relaxed_in": "r²SCAN-L", "starting_structure": "a measured one from the Crystallography Open Database"}, "values": {"lowest_optical_vibration_at_Γ_in_cm⁻¹": 28, "highest_vibration_at_Γ_without_the_longitudinal_shift_in_cm⁻¹": 28}, "notes_on_the_results": {"notes": ["Optical vibrations at Γ in cm⁻¹: 28 (×3). Its kinetic energy is 72% Se and 28% Pb. In a polar crystal these are the transverse frequencies.", "Each element's frequency in cm⁻¹, if one of its atoms moved in every primitive cell, all in step, with the other atoms held, as a root mean square over sites and directions: Pb 15 and Se 24. The root mean square of all the frequencies at Γ, with the three acoustic ones as zero, is 20 cm⁻¹."]}, "run_times": {"this_calculation": ["VASP, r²SCAN-L forces in one displaced cell for Γ phonons, 4 runs (2 atoms): from 60 s (9×9×9 k-mesh) to 3.0 min (14×14×14 k-mesh) on 16 vCPUs, summing to 6.5 min."]}}